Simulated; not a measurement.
{"formula": "Li4RhIrGa2", "space_group": "P-4m2", "property": "Mössbauer parameters", "of": {"nucleus": "193Ir"}, "method": {"name": "r²SCAN", "program": "dft", "known_error": "These runs use's own PAW data, which differ from the ground state's."}, "notes": ["Spin–orbit coupling is left out, which can move the gradients at and beside Ir. In our tests it moved some heavy elements' by next to nothing, and Bi's in Bi₂Se₃ by over half."], "values": {"sites": {"Ir": {"isomer_shift_mm_per_s": 0.75, "quadrupole_splitting_mm_per_s": -0.07, "Vzz_1e21_V_per_m2": -0.48, "asymmetry": 0, "Vzz_axis": "along c"}}}, "structure": {"cell": {"a": 4.199, "c": 5.943}, "sites": [["Li", "1a", 0, 0, 0], ["Li", "1c", 0.5, 0.5, 0.5], ["Li", "2g", 0, 0.5, 0.2483], ["Rh", "1b", 0.5, 0.5, 0], ["Ir", "1d", 0, 0, 0.5], ["Ga", "2g", 0, 0.5, 0.7474]], "relaxed_in": "r²SCAN", "starting_structure": "a calculated one from the Open Quantum Materials Database"}, "ground_state": {"method": "r²SCAN", "program": "dft", "energy_above_hull_meV_per_atom": 0, "magnetic_order": "none"}, "notes_on_the_results": {"notes": ["The parameters are for atoms at rest. Velocities are for the γ ray of 73 keV. The splitting has the sign of eQVzz, for the ground level's tabulated quadrupole moment Q of +751 mb (Stone, IAEA, INDC(NDS)-0833, 2021).", "By Löwdin's projections in the DFT code, Ir's d orbitals hold 8.38 electrons, and dxy + dx²−y² − (dxz + dyz)/2 − dz² is −0.01, with z along the axis of Vzz. These counts move charge from anions to cations, so they compare only between sites with like neighbours, and to about 0.03 electron. A positive imbalance makes Vzz more positive, but uneven p orbitals, which aren't counted, often outweigh it.", "The isomer shift is against Ir metal, from the density at the nucleus by a straight line that is fitted to the measured shifts of 7 sites. So few sites make the known error itself unsure, and five of them are complex ions, which we calculated in salts of our own choice."]}, "run_times": {"this_property": ["r²SCAN single point with electric field gradients (8 atoms, 3,872 k-points): 96 s on 4 vCPUs (Intel Xeon).", "r²SCAN single point with electric field gradients on a coarser k-mesh as a check (8 atoms, 1,694 k-points): 22 s on 4 vCPUs (Intel Xeon).", "r²SCAN single point (8 atoms, 810 k-points): 28 s on 4 vCPUs (Intel Xeon).", "Together these used 9.7 vCPU-minutes."]}}